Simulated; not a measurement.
{"material": "A free film of polar orthorhombic (Pca2₁) Hf0.5Zr0.5O2 with (101) faces, 8 layers of cations thick, at its crystal's own lattice, with 1 × (O replaced by N on the polarisation's positive face and O replaced by F on its negative one) in the cell", "series": ["A free film of polar orthorhombic (Pca2₁) Hf0.5Zr0.5O2 with (101) faces, 8 layers of cations thick, at its crystal's own lattice. What changes is what cancels the polarisation's bound charge.", "A free film of a compound in the phase polar orthorhombic (Pca2₁) with (101) faces, 8 layers of cations thick, at its crystal's own lattice, with 1 × (O replaced by N on the polarisation's positive face and O replaced by F on its negative one) in the cell. What changes is the compound."], "method": "Plane-wave PAW DFT in VASP 6.6.1, with static nuclei and a 600 eV cutoff, on a neutral periodic film of Zr8Hf8O30FN with 14 Å of vacuum and a dipole correction. It was cut from the crystal's r²SCAN+rVV10 structure (indexed on a cell of 5.248, 5.039 and 5.061 Å at 90.0°, 90.2° and 90.0°), with a face of 5.039 × 7.304 Å at 90.0°. Hf and Zr fill alternate planes, which cross the film. Energies are on a 2×1 k-mesh that is shifted off Γ. Levels are on a 2×2 one with Γ, which can miss a band's edge, and so are HSE06's energies, as differences from r²SCAN+rVV10's. One-shot HSE06 is HSE06's energy and levels on r²SCAN+rVV10's orbitals, without self-consistency. There is no vibrational energy, substrate or electrode. The learned potential PET-MAD, with an electrostatic term of ours, relaxed 798 arrangements of a face on 1 cut of the crystal, with the inside held, and then 43 whole films. It also relaxed 1 start made from the forms that like films take at another thickness or strain, in a smaller cell or in a like compound, or from its own with Hf and Zr exchanged. With steps from PET-MAD, r²SCAN+rVV10 relaxed 4 structures, and this is the lowest that keeps the phase. The others ended +0.00, +0.03 and +0.22 eV from it. No larger cell was searched, and no other phase unless this film or a like one fell into it. Every atom was free, with no symmetry. The other functionals' values are single points on that structure and on its crystal's. By our own marks, a film keeps its phase if at most a twentieth of its middle layers' bonds break, as few are new, and as vectors they lie within 0.35 Å of the crystal's on average. A bond that moves by over 1.2 Å counts as broken.", "known_errors": ["We have no measured energy for this sort of ending.", "The crystals' ionisation energies in HSE06, one-shot or self-consistent, against 9 from photoemission on oxides and GaN: 7% off on average (our mark is 10%), and 3 are too large in size; the changes between them are 71% off (mark 50%), and 24 of 27 go the right way. This missed our marks.", "A search with twice the effort, from another seed, found a lower form, by over 0.02 J/m², in 3 of 34 films with an ending or moved ions that keep their phase. The largest gain was 0.09 J/m², or 8% of their mean surface energy.", "The records give the forms so found, but a film with no such start may have missed as much.", "In PBEsol, Quantum ESPRESSO's energies for each area differ from VASP's by 1.1% on average, in 82 of our bare films.", "On average over the 306 of our bare Hf0.5Zr0.5O2 films that had both, one-shot HSE06 differs from self-consistent HSE06 by 0.2% in the energy for each area, +0.05 eV (+0.6%) in the ionisation energy and +0.13 eV (+2.4%) in the gap."], "doubts": ["Some of these results are doubtful; see the notes after them."], "thickness_at_the_crystal's_density_nm": 1.45, "r²SCAN+rVV10_phase": "Of the 81 bonds that its middle has as cut, it has broken 0, and it has made 0 new. As vectors they lie 0.10 Å from the crystal's. The coordination there is 6.7. So it keeps its phase.", "energies": {"about": "The film's energy over that of its crystal and the gases, for the area of its two faces, so it's their mean. The cell takes up 1 HF and 1 NH3 and gives off 2 H2O, as free molecules at 0 K.", "surface_energy_J_per_m2": {"r²SCAN+rVV10": 2.158, "r²SCAN": 1.893, "PBEsol": 1.764, "LDA": 2.044, "one-shot HSE06": 1.722, "HSE06": 1.716, "spread_as_percent_of_the_main_value": 20}, "the_compound's_usual_phase": "monoclinic (P2₁/c)", "the_film's_energy_over_that_phase's_crystal_and_the_gases_meV_per_cation": {"r²SCAN+rVV10": 658.3, "r²SCAN": 598.3, "PBEsol": 561.8, "LDA": 630.3, "one-shot HSE06": 560.5, "HSE06": 559.4}, "its_own_crystal's_part_of_that_meV_per_cation": {"r²SCAN+rVV10": 38.7, "r²SCAN": 54.6, "PBEsol": 55.2, "LDA": 43.3, "one-shot HSE06": 66.1, "HSE06": 66.5}, "energy_of_the_change_from_the_bare_film_eV": {"for": "each pair of charges", "r²SCAN+rVV10": -0.226, "r²SCAN": -0.264, "PBEsol": -0.309, "LDA": -0.053, "one-shot HSE06": -0.374, "HSE06": -0.364, "methods_agree_on_the_sign": "yes"}}, "r²SCAN+rVV10_stress": {"about": "The film's stress beyond its crystal's, as the mean of its two faces. It's positive where a face would shrink, and x is along the cell's first axis.", "surface_stress_N_per_m": {"xx": -0.86, "yy": 3.79, "xy": 0.67}}, "r²SCAN+rVV10_polarisation": {"the_crystal's_bound_charge_by_formal_charges": "0.87 e on each face of the cell (38 μC/cm²), positive on the bottom", "opposite_charge_of_the_moved_ions_e": 1, "cations'_mean_shift_against_the_anions_along_x_y_and_the_normal_A": {"in_the_crystal": [0.0, -0.211, -0.197], "in_the_film's_middle": [0.002, -0.202, -0.221]}, "about_that_shift": "The film's is the crystal's, plus the mean change in each middle cation's offset from the centre of the 8 anions that are its nearest in the unstrained crystal.", "that_shift_in_the_middle_along_the_crystal's_as_percent_of_it": 103}, "levels_eV": {"the_top's_vacuum_over_the_bottom's": {"r²SCAN+rVV10": 0.63, "r²SCAN": 0.63, "PBEsol": 0.62, "LDA": 0.61, "HSE06": 0.6}, "about_the_edges": "Against the vacuum beside each face. The film's own edges are its last filled and first empty levels, wherever in the film they lie. The crystal's edges are those of the bulk, placed by the mean potential at the middle layers' cations, so they leave out surface states and confinement.", "the_film's_own_edges": {"r²SCAN+rVV10": {"top": {"ionisation_energy": 7.03, "electron_affinity": 3.27}, "bottom": {"ionisation_energy": 6.41, "electron_affinity": 2.64}, "gap": 3.76}, "one-shot HSE06": {"top": {"ionisation_energy": 7.72, "electron_affinity": 2.83}, "bottom": {"ionisation_energy": 7.09, "electron_affinity": 2.2}, "gap": 4.89}, "HSE06": {"top": {"ionisation_energy": 7.63, "electron_affinity": 2.92}, "bottom": {"ionisation_energy": 7.03, "electron_affinity": 2.32}, "gap": 4.71}}, "the_crystal's_edges": {"r²SCAN+rVV10": {"top": {"ionisation_energy": 7.43, "electron_affinity": 2.93}, "bottom": {"ionisation_energy": 6.81, "electron_affinity": 2.31}, "gap": 4.5}, "one-shot HSE06": {"top": {"ionisation_energy": 8.18, "electron_affinity": 2.46}, "bottom": {"ionisation_energy": 7.56, "electron_affinity": 1.84}, "gap": 5.72}, "HSE06": {"top": {"ionisation_energy": 8.13, "electron_affinity": 2.5}, "bottom": {"ionisation_energy": 7.53, "electron_affinity": 1.9}, "gap": 5.63}}, "change_in_the_crystal's_ionisation_energy_from_the_bare_film_as_the_faces'_mean": {"r²SCAN+rVV10": 0.46, "one-shot HSE06": 0.46, "HSE06": 0.47, "methods_agree_on_the_sign": "yes"}, "a_triplet's_energy_over_this_state_in_r²SCAN+rVV10": "about 4.4. "}, "r²SCAN+rVV10_structure": {"about": "Coordinations are Hoppe's effective ones, with their weighted bond lengths. An anion's charge is Bader's, with its hydrogens'. A face's anions are those down to 1.2 Å under its outer layer of cations.", "space_group_within_0.05_A": "P1", "its_cut_leaves_two_like_faces": false, "the_crystal": {"coordination": 6.8, "bond_A": 2.139, "bader_charge_e": 2.67, "anions": ["4 O on 3 cations at 2.11 Å, -1.33 e", "4 O on 4 cations at 2.18 Å, -1.34 e"]}, "layers_of_cations_from_the_top": {"coordination": [5.2, 6.6, 6.7, 6.6, 6.7, 6.7, 6.1, 4.6], "bond_A": [2.055, 2.136, 2.138, 2.135, 2.137, 2.151, 2.131, 2.052], "bader_charge_e": [2.63, 2.67, 2.67, 2.67, 2.67, 2.65, 2.61, 2.52]}, "spacings_between_them_A": [1.652, 1.915, 1.788, 1.822, 1.846, 1.819, 1.692], "their_changes_from_the_crystal's_percent": [-9.2, 5.3, -1.7, 0.2, 1.5, 0.1, -7.0], "each_face's_anions_and_any_foreign_ones_inside": {"top": ["1 F on 1 cation at 1.91 Å, -0.71 e", "4 O on 3 cations at 2.12 Å, -1.31 e"], "bottom": ["2 O on 2 cations at 2.02 Å, -1.28 e", "2 O on 3 cations at 2.13 Å, -1.33 e"], "inside": ["1 N on 4 cations at 2.15 Å, -1.65 e"]}, "cell_A": [[5.039, 0.0, 0.0], [0.0, 7.304, 0.0], [0.0, 0.0, 29.5]], "fractional_positions": {"F": "0.8135 0.2282 0.7619", "O": "0.4908 0.5032 0.7024; 0.5613 0.0066 0.6950; 0.9782 0.5372 0.6943; 0.0691 0.2135 0.6656; 0.9475 0.8341 0.6375; 0.4486 0.7325 0.6368; 0.5281 0.2677 0.6343; 0.9362 0.4887 0.6003; 0.5553 0.9918 0.5782; 0.0815 0.1096 0.5750; 0.4700 0.5128 0.5715; 0.0704 0.7528 0.5403; 0.4631 0.2469 0.5150; 0.5408 0.7713 0.5115; 0.9314 0.3698 0.5114; 0.9324 0.0146 0.4807; 0.5455 0.5052 0.4538; 0.0782 0.6334 0.4506; 0.4660 0.0297 0.4486; 0.0800 0.2720 0.4185; 0.4663 0.7667 0.3934; 0.9357 0.8973 0.3904; 0.5450 0.2883 0.3848; 0.9362 0.5308 0.3579; 0.0634 0.1615 0.3252; 0.4583 0.5590 0.3250; 0.0469 0.8113 0.2941; 0.9003 0.4631 0.2665; 0.4255 0.2917 0.2619; 0.4149 0.8000 0.2381", "Hf": "0.7386 0.2803 0.6996; 0.2464 0.4750 0.6435; 0.7384 0.7307 0.5771; 0.2704 0.9930 0.5166; 0.7378 0.2499 0.4536; 0.2717 0.5088 0.3940; 0.7489 0.7707 0.3367; 0.2922 0.0263 0.2735", "Zr": "0.7066 0.7421 0.6890; 0.2838 0.0121 0.6332; 0.7363 0.2663 0.5697; 0.2702 0.5215 0.5090; 0.7387 0.7843 0.4485; 0.2796 0.0484 0.3829; 0.7251 0.3101 0.3168; 0.2562 0.5707 0.2654", "N": "0.5452 0.0169 0.3239"}}, "notes_on_the_results": {"doubts": ["The bare film that its change counts from is only metastable, 0.21 J/m² over one that has left the phase, in r²SCAN+rVV10."]}, "run_times": ["a crystal's r²SCAN+rVV10 relaxation in VASP, with steps from PET-MAD, 2 runs (12 atoms): 255 to 281 s each on 16 vCPUs (AMD EPYC, Intel Xeon).", "a search of the faces with the learned potential PET-MAD, 5 runs (48 atoms): 214 to 324 s each on 16 vCPUs (AMD EPYC, Intel Xeon).", "a film's r²SCAN+rVV10 relaxation in VASP, with steps from PET-MAD, 9 runs (48 atoms): 386 to 1,364 s each on 16 vCPUs (AMD EPYC, Intel Xeon).", "relaxations with the learned potential PET-MAD, 6 runs (48 atoms): 26 to 87 s each on 8 vCPUs (AMD EPYC, Intel Xeon).", "a film's single points in VASP, in r²SCAN+rVV10, r²SCAN, PBEsol and the LDA, with Bader's charges by critic2, 2 runs (48 atoms): 653 to 1,227 s each on 16 vCPUs (AMD EPYC).", "a film's r²SCAN+rVV10 single point in VASP, as a triplet (48 atoms): 1,372 s on 16 vCPUs (AMD EPYC).", "a film's one-shot HSE06 single point in VASP, after one in r²SCAN+rVV10, 2 runs (48 atoms): 612 to 744 s each on 16 vCPUs (AMD EPYC).", "a film's HSE06 single point in VASP, after one in r²SCAN+rVV10, 2 runs (48 atoms): 3,860 to 5,408 s each on 32 vCPUs (Intel Xeon).", "a crystal's single points in VASP, in r²SCAN+rVV10, r²SCAN, PBEsol and the LDA, with Bader's charges by critic2 (12 atoms): 143 s on 8 vCPUs (Intel Xeon).", "a crystal's one-shot HSE06 single point in VASP, after one in r²SCAN+rVV10, 3 runs (12 atoms): 174 to 288 s each on 8 vCPUs (AMD EPYC).", "a crystal's HSE06 single point in VASP, after one in r²SCAN+rVV10, 3 runs (12 atoms): 929 to 1,161 s each on 32 vCPUs (AMD EPYC).", "a crystal's single points in VASP, in r²SCAN+rVV10, r²SCAN, PBEsol and the LDA, with Bader's charges by critic2, 2 runs (12 atoms): 169 to 322 s each on 16 vCPUs (AMD EPYC).", "a molecule's r²SCAN+rVV10 relaxation in VASP, and its single points in the other functionals, 3 runs (2 to 4 atoms): 344 to 496 s each on 16 vCPUs (AMD EPYC, Intel Xeon)."]}